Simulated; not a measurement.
{"formula": "BaRh2Bi2", "space_group": "P2_1/m", "property": "orbital make-up of the electronic states", "method": {"name": "r²SCAN+rVV10, with Löwdin's projections of the states", "program": "our DFT code", "known_error": "In our tests on 61 crystals, our DFT code and VASP agreed within 0.05 eV on a centre and 1 point on a share nine times in ten, but another choice of orbitals often changes a share by 10 to 60% of itself, and typically moves a centre by 0.1 eV, or by 0.3 for an early metal's d and 0.7 for a metal's p."}, "notes": ["Our DFT code projects the states on free atoms' orbitals, made orthogonal by Löwdin's method, and our own script averages over energy, so counts and shares are approximate.", "A shell's centre is the mean energy of the middle 80% of its filled states, over all its element's atoms, and its marks are the means around their 10% and 90% points. Its count includes its share of the bonds, so a formally empty shell has one too.", "Energies are from the Fermi level, and states are counted down to −12 eV, or −17 for Ba 5p, Bi 6s and Bi 6p. A shell may have gaps between its marks, so its centre is a mean and needn't be a level. Weight in a distant band can pull a mark far out, and the centre too.", "Densities of states are of both spins, and are converged to about 5%, except beside narrow peaks and in dips. Those at the Fermi level are averaged over about 0.1 eV, so beside a steep edge they take in its tail.", "The rest of the states lies in shells that aren't named, such as most elements' outer s, or in no orbital, as between the atoms. Most metals' empty p shells aren't projected on, so their neighbours' counts and shares take in part of that weight.", "The empty d shell of Ba is projected on for the shares, and not for the counts.", "The d shell of Ba is wide enough to take in part of the neighbours' states, so its weight at the Fermi level can be too high.", "These states are calculated without spin–orbit coupling, which would split Ba 5p and Bi 6p."], "caution": "The crystal's structure or ground state is in some doubt; see the notes after the results.", "structure": {"cell": {"a": 4.892, "b": 4.807, "c": 10.51, "beta": 91.98}, "sites": [["Ba", "2e", 0.2371, 0.25, 0.2447], ["Rh", "2e", 0.2621, 0.25, 0.6244], ["Rh", "2e", 0.8129, 0.25, 0.0056], ["Bi", "2e", 0.2916, 0.25, 0.8842], ["Bi", "2e", 0.7528, 0.25, 0.5016]], "relaxed_in": "r²SCAN+rVV10", "starting_structure": "a calculated one from the Alexandria database"}, "values": {"filled_shells": {"Ba 5p": {"electrons_per_atom": 6.0, "centre_eV": -13.52, "lower_mark_eV": -13.8, "upper_mark_eV": -12.5}, "Rh 4d": {"electrons_per_atom": 8.6, "centre_eV": -2.06, "lower_mark_eV": -3.8, "upper_mark_eV": -0.8}, "Bi 6s": {"electrons_per_atom": 1.7, "centre_eV": -11.23, "lower_mark_eV": -12.4, "upper_mark_eV": -7.4}, "Bi 6p": {"electrons_per_atom": 3.5, "centre_eV": -3.21, "lower_mark_eV": -5.2, "upper_mark_eV": -0.7}}, "states_at_the_fermi_level_per_eV_per_atom": 0.55, "mean_states_per_eV_per_atom_in_ranges_from_the_fermi_level": {"−1.5 to 0 eV": 0.88, "−0.3 to 0 eV": 0.6, "0 to 0.3 eV": 0.55, "0 to 1.5 eV": 0.49}, "shares_at_the_fermi_level_percent": {"Rh 4d": 47, "Bi 6p": 31, "Ba 5d": 13, "Bi 6s": 3, "the rest": 6}, "states_at_the_fermi_level_per_eV_per_atom_of_its_element": {"Ba 5d": 0.36, "Rh 4d": 0.64, "Bi 6s": 0.042, "Bi 6p": 0.42}}, "ground_state": {"method": "r²SCAN+rVV10", "program": "our DFT code", "energy_above_hull_meV_per_atom": 16, "magnetic_order": "none"}, "notes_on_the_results": {"notes": ["Within 1.5 eV of the Fermi level the density of states, per eV and atom and averaged over about 0.1 eV, is highest (1.92) at the lower end of that range. Within 1.5 eV of the Fermi level it is lowest (0.33) at +1.40 eV.", "The remaining notes are on the crystal's structure and ground state.", "Learned potentials relaxed some other structures of this formula and put them higher, and DFT didn't calculate them, so one may still be lower."]}, "run_times": {"this_property": ["Our DFT code, r²SCAN+rVV10 single point with density of states, 2 runs (10 atoms, 224 k-points, 1,372-point k-mesh for the density of states): 52 to 55 s each on 16 vCPUs (AMD EPYC).", "Of these, the runs added for the analysis of the shells (methods run: r²SCAN+rVV10) used 15 vCPU-minutes.", "Of these, the runs added for the analysis of the Fermi level (methods run: r²SCAN+rVV10) used 14 vCPU-minutes.", "A calculation may also rest on runs that weren't added for it."]}}